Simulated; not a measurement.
{"property": "core-level binding energies and their shifts (XPS)", "surface": "α-cristobalite SiO₂(101) with 4.9 single silanols per nm²", "species": "What this step leaves on the surface.", "step": "Oxidant's insertion, on α-cristobalite SiO₂(101) with 4.9 single silanols per nm²: first AlMe₂(OiPr) monomer binds at O–H and loses Me as CH₄; and in this step O₃ enters a C–H bond of the grafted group's OiPr", "equation": "O–AlMe(OiPr)* + O₃ → O–AlMe(OCMe₂–OOOH)*", "notation": "A star marks what is bound to the surface. The atoms before a grafted atom count the surface's hydrogens that its ligands have taken, and it may be bonded to more. Me is methyl and OiPr is isopropoxo.", "molecules": ["AlMe₂(OiPr), isopropoxodimethylaluminium (DMAI)", "O₃, ozone"], "structure_from": "r²SCAN+rVV10 in our DFT code relaxed it, after a search with a learned potential. In that functional the step's energy is -2.59 eV, where a negative one is downhill. That doesn't show that the step occurs, and the product may have lower forms.", "series": ["Core levels after a step on several surfaces: first AlMe₂(OiPr) monomer binds at X–H and loses Me as CH₄; and in this step O₃ enters a C–H bond of the grafted group's OiPr, changing the surface", "Core levels after a step on α-cristobalite SiO₂(101) with 4.9 single silanols per nm²: first AlMe₂(OiPr) monomer binds at O–H and loses Me as CH₄; and in this step O₃ enters a C–H bond of the grafted group's L, changing which ligand L reacts"], "slab": "The slab was cut from the bulk crystal, with two sheets of tetrahedra. Its lowest layers are held at the bulk's places, and their cut bonds are capped with H. Its top was annealed with the learned potential PET-MAD-S 1.6, and r²SCAN+rVV10 then chose among several forms. Here its cell has 68 O, 32 Si, 25 H, Al and 4 C in all, on 1.63 nm², which makes 0.61 of the added species per nm².", "definition": "A binding energy is the energy that takes one electron out of that atom's core shell, with the other electrons relaxed and the nuclei held, as in the main line of an X-ray photoelectron spectrum (XPS). It counts from the clean face's vacuum level, with the substrate's own lines held where they are on the clean face, as spectra are aligned in practice. A measured spectrum counts from the sample's Fermi level, and so lies several eV lower, so it's the distances between the lines here, the substrate's included, that compare with one. A shift is this line less the other, so that a positive one is a higher binding energy. Its initial-state part is the change in the depth of the shell's Kohn–Sham level without a hole, and its final-state part is the rest, which is negative where the hole is better screened. Satellites, multiplets and vibrations are left out.", "method": "Plane-wave PAW DFT in VASP 6.6.1, in r²SCAN, HSE06 and PBEsol, all on that one structure, with a cutoff of 450 eV, real-space projectors, Gaussian smearing of 0.05 eV, the Γ point, and the Coulomb kernel cut off across the vacuum. The PAW files are O, Si_GW, H, Al_GW and C. Each energy is the difference of two self-consistent total energies, with and without the hole (ΔSCF). The hole is spherical and has no spin, and the rest of the core is frozen. The runs have no spin. The electron leaves the slab. Our own classical correction turns the thin slab, with a hole in every cell, into a thick solid with one hole. It treats the hole as a charge in a layered dielectric (after Komsa and Pasquarello, Phys. Rev. Lett. 110, 095505, 2013), whose permittivity is the slab's own answer to a field in r²SCAN. With a hole the bands' fillings are held, with few or no empty bands, so VASP's warnings of too few bands and of their order are expected. The energy is minimised until a step gains under 3 meV, or for at most 16 steps (twice, if those still gain over 30), in PBEsol from the ground state's orbitals, and then in each other functional from the last one's. That aims at the state which grows out of the ground state, though where the hole pulls an empty level down, electrons can drift into it. Charges are Bader's, from critic2, and count the hole's own. They're only a rough guide to a shift, since a hole makes its atom's basin swell, and the border between two atoms of one element moves easily. So a species' gain of Bader electrons overstates what the hole draws from the slab, most of all where its atom is bonded to the surface. A bond here is a distance within about 0.4 Å of the sum of two covalent radii. For H that is 0.3 Å, so a line's fragment may be named without an H that bridges to the surface.", "scale": "The calculation gives only differences, so each functional is made to match one measured line of each element, which no shift depends on: Al 2p3/2 at 72.7 eV from the Fermi level in aluminium (as given by Preobrajenski et al., 2021), with HSE06 made to match r²SCAN on AlCl3 gas instead; O 1s at 539.9 eV in H2O gas (as given by Ozaki et al., 2016); C 1s at 290.84 eV in CH4 gas (as given by Wang and Chong, 2025); Si 2p3/2 at 107.1 eV in SiH4 gas (our estimate from the 107.3 eV that Ozaki et al., 2016 give for Si 2p, which we take for the doublet's centre). ", "known_errors": "Our lab check was on OH, water and small molecules on oxides, half of them on TiO₂. r²SCAN missed 14 measured shifts between two lines of one element in one sample by 0.30 eV on average, or 11% of their mean size (HSE06 by 0.31 eV and PBEsol by 0.29 eV), and by 1.1 at most, and had the right sign in 14 of the 14 of 0.2 eV or more. It missed 4 distances between lines of unlike elements by 0.34 eV on average, or 0.16% (HSE06 by 0.26 eV and PBEsol by 0.53 eV), and by 0.5 at most. That met our own marks. It had no case like this one, with such a species on this sort of substrate, so these values' errors may be larger. The scale of Al is set in a metallic crystal, and carries over to other materials less well. On such scales r²SCAN's binding energies of gases were off from measurements by -0.1 to +0.1 eV for Sn, -1.2 to -0.3 eV for Ti, -1.1 to -0.3 eV for Cr, +0.3 to +0.4 eV for Fe and +0.2 to +0.9 eV for Co (at most 0.3%), and no other element was tested. A distance between such a line and another element's has that error too, and shifts between like compounds should be surer. On the molecules by which we chose the PAW files, r²SCAN's shifts differed on average from those of all-electron PySCF, whose whole core relaxes, by 0.15 eV for Al (6%; 6 molecules; 0.09 eV in the final-state part alone), 0.03 eV for O (2%; 8 molecules; 0.05 eV in the final-state part alone), 0.05 eV for C (1%; 10 molecules; 0.03 eV in the final-state part alone) and 0.18 eV for Si (7%; 6 molecules; 0.11 eV in the final-state part alone). In tests on a few insulators and semiconductors, a line moved by 0.03 eV on average and 0.16 at most with the holes twice as far apart, at the same coverage (21 holes, in PBEsol); by 0.03 eV on average and 0.10 at most with a thicker slab (9 holes, in PBEsol); by 0.01 eV on average and 0.08 at most with a finer k-mesh (15 holes, in PBEsol); by 0.03 eV on average and 0.13 at most with a cutoff of 600 eV and exact projectors (9 holes, in r²SCAN). Between our thin slabs of one compound, the distance of the substrate's own lines from each other varies by up to about 0.4 eV (0.7 in SrTiO₃). No shift of a surface species from a free molecule was checked against measurements, and such a one also has the error of the face's vacuum level. The lines are for this coverage, and include the field of the species in the other cells. In three PBEsol tests outside metals, a quarter of the coverage moved a line by 0.14 to 0.37 eV, or 14 to 27% of the species' change to the vacuum level. A line also depends on its structure: bonds 0.02 Å shorter moved one molecule's Hf 4f by 0.22 eV.", "doubts_on_the_structure": ["Each line's atom is described by its bonds in the structure that was used."], "substrate": {"about": "Its own lines are of a hole on one atom near the clean slab's middle, which is only 4 Å under its outermost atoms, moved by their initial-state shifts to the mean of that element's atoms there.", "binding_energy_eV": {"Si 2p3/2": {"r²SCAN": 108.64, "HSE06": 108.69, "PBEsol": 108.4}, "O 1s": {"r²SCAN": 537.97, "HSE06": 537.95, "PBEsol": 537.94}}, "electronic_permittivity_in_the_slab's_middle_in_r²SCAN": 2.2, "change_of_the_vacuum_level_from_the_clean_face's_in_r²SCAN_eV": -0.08}, "lines": [{"line": "Al 2p3/2", "atom": "Al1", "which_is": "Al in C4H10AlO4, bonded to O and C, and to 2 O of the surface", "atoms_like_it_with_itself": 1, "bond_lengths_ang": {"O": [1.76], "C": [1.94], "surface O": [1.73, 1.96]}, "height_over_the_clean_face's_outermost_heavy_atom_ang": 0.9, "binding_energy_eV": {"r²SCAN": 79.55, "HSE06": 79.53, "PBEsol": 79.4}, "shifts": [{"from": "free AlMe2(OiPr)'s Al bonded to O and 2 C", "eV": {"r²SCAN": 0.11, "HSE06": 0.1, "PBEsol": 0.02}, "initial-state_part_in_r²SCAN_eV": 0.71, "final-state_part_in_r²SCAN_eV": -0.6}], "in_r²SCAN": {"bader_charge_without_and_with_the_hole_e": [2.42, 2.76], "species'_gain_of_bader_electrons_with_the_hole": 0.23, "correction_for_the_hole's_images_already_included_eV": 2.18}}, {"line": "O 1s", "atom": "O2", "which_is": "O in C4H10AlO4, bonded to C and Al", "atoms_like_it_with_itself": 1, "bond_lengths_ang": {"C": [1.4], "Al": [1.76]}, "hydrogen_bonds": ["accepted from O, 1.64 Å from the H"], "height_over_the_clean_face's_outermost_heavy_atom_ang": 1.2, "binding_energy_eV": {"r²SCAN": 537.03, "HSE06": 537.0, "PBEsol": 537.11}, "shifts": [{"from": "the substrate's own line", "eV": {"r²SCAN": -0.95, "HSE06": -0.95, "PBEsol": -0.83}, "initial-state_part_in_r²SCAN_eV": -0.73, "final-state_part_in_r²SCAN_eV": -0.22}, {"from": "free AlMe2(OiPr)'s O bonded to C and Al", "eV": {"r²SCAN": 0.23, "HSE06": 0.26, "PBEsol": 0.19}, "initial-state_part_in_r²SCAN_eV": 0.85, "final-state_part_in_r²SCAN_eV": -0.62}], "in_r²SCAN": {"bader_charge_without_and_with_the_hole_e": [-1.38, -0.79], "species'_gain_of_bader_electrons_with_the_hole": 0.12, "correction_for_the_hole's_images_already_included_eV": 2.22}}, {"line": "C 1s", "atom": "C3", "which_is": "C in C4H10AlO4, bonded to 2 O and 2 C", "atoms_like_it_with_itself": 1, "bond_lengths_ang": {"O": [1.4, 1.44], "C": [1.52, 1.52]}, "height_over_the_clean_face's_outermost_heavy_atom_ang": 2.2, "binding_energy_eV": {"r²SCAN": 293.29, "HSE06": 293.43, "PBEsol": 293.27}, "shifts": [{"from": "free AlMe2(OiPr)'s C bonded to H, O and 2 C", "eV": {"r²SCAN": 1.39, "HSE06": 1.49, "PBEsol": 1.33}, "initial-state_part_in_r²SCAN_eV": 2.15, "final-state_part_in_r²SCAN_eV": -0.76}], "in_r²SCAN": {"bader_charge_without_and_with_the_hole_e": [1.01, -0.08], "species'_gain_of_bader_electrons_with_the_hole": 0.08, "correction_for_the_hole's_images_already_included_eV": 2.29}}, {"line": "O 1s", "atom": "O4", "which_is": "O in C4H10AlO4, bonded to 2 O", "atoms_like_it_with_itself": 1, "bond_lengths_ang": {"O": [1.42, 1.44]}, "height_over_the_clean_face's_outermost_heavy_atom_ang": 1.2, "doubt": "Its energy was slow to settle, probably as electrons drifted into a level that the hole pulls down. So every functional's value may include some or all of that transfer, and a measured line may be split, or lie higher. ", "binding_energy_eV": {"r²SCAN": 540.29, "HSE06": 540.42, "PBEsol": 540.32}, "shifts": [{"from": "the substrate's own line", "eV": {"r²SCAN": 2.32, "HSE06": 2.47, "PBEsol": 2.37}, "initial-state_part_in_r²SCAN_eV": 2.64, "final-state_part_in_r²SCAN_eV": -0.32}, {"from": "free O3's O bonded to 2 O", "eV": {"r²SCAN": -7.01, "HSE06": -7.1, "PBEsol": -6.93}, "initial-state_part_in_r²SCAN_eV": -4.95, "final-state_part_in_r²SCAN_eV": -2.06}], "in_r²SCAN": {"bader_charge_without_and_with_the_hole_e": [-0.07, 0.02], "species'_gain_of_bader_electrons_with_the_hole": 0.08, "correction_for_the_hole's_images_already_included_eV": 2.25}}, {"line": "O 1s", "atom": "O5", "which_is": "O in C4H10AlO4, bonded to H and O", "atoms_like_it_with_itself": 1, "bond_lengths_ang": {"H": [0.97], "O": [1.42]}, "height_over_the_clean_face's_outermost_heavy_atom_ang": 1.5, "doubt": "Its energy was slow to settle, probably as electrons drifted into a level that the hole pulls down. So every functional's value may include some or all of that transfer, and a measured line may be split, or lie higher. ", "binding_energy_eV": {"r²SCAN": 539.17, "HSE06": 539.3, "PBEsol": 539.08}, "shifts": [{"from": "the substrate's own line", "eV": {"r²SCAN": 1.19, "HSE06": 1.34, "PBEsol": 1.14}, "initial-state_part_in_r²SCAN_eV": 1.28, "final-state_part_in_r²SCAN_eV": -0.09}, {"from": "free O3's O bonded to O", "eV": {"r²SCAN": -2.58, "HSE06": -2.46, "PBEsol": -2.69}, "initial-state_part_in_r²SCAN_eV": -1.31, "final-state_part_in_r²SCAN_eV": -1.27}], "in_r²SCAN": {"bader_charge_without_and_with_the_hole_e": [-0.59, -0.39], "species'_gain_of_bader_electrons_with_the_hole": 0.08, "correction_for_the_hole's_images_already_included_eV": 2.23}}, {"line": "O 1s", "atom": "O6", "which_is": "O in C4H10AlO4, bonded to C and O", "atoms_like_it_with_itself": 1, "bond_lengths_ang": {"C": [1.44], "O": [1.44]}, "height_over_the_clean_face's_outermost_heavy_atom_ang": 2.4, "binding_energy_eV": {"r²SCAN": 538.69, "HSE06": 538.84, "PBEsol": 538.7}, "shifts": [{"from": "the substrate's own line", "eV": {"r²SCAN": 0.72, "HSE06": 0.89, "PBEsol": 0.76}, "initial-state_part_in_r²SCAN_eV": 1.25, "final-state_part_in_r²SCAN_eV": -0.53}, {"from": "free O3's O bonded to O", "eV": {"r²SCAN": -3.06, "HSE06": -2.91, "PBEsol": -3.07}, "initial-state_part_in_r²SCAN_eV": -1.33, "final-state_part_in_r²SCAN_eV": -1.73}], "in_r²SCAN": {"bader_charge_without_and_with_the_hole_e": [-0.57, -0.32], "species'_gain_of_bader_electrons_with_the_hole": 0.09, "correction_for_the_hole's_images_already_included_eV": 2.26}}, {"line": "C 1s", "atom": "C7", "which_is": "C in C4H10AlO4, bonded to 3 H and Al", "atoms_like_it_with_itself": 1, "bond_lengths_ang": {"H": [1.09, 1.09, 1.1], "Al": [1.94]}, "height_over_the_clean_face's_outermost_heavy_atom_ang": 2.3, "binding_energy_eV": {"r²SCAN": 288.92, "HSE06": 288.97, "PBEsol": 289.01}, "shifts": [{"from": "free AlMe2(OiPr)'s C bonded to 3 H and Al", "eV": {"r²SCAN": -0.66, "HSE06": -0.64, "PBEsol": -0.67}, "initial-state_part_in_r²SCAN_eV": -0.09, "final-state_part_in_r²SCAN_eV": -0.57}], "in_r²SCAN": {"bader_charge_without_and_with_the_hole_e": [-0.71, -1.35], "species'_gain_of_bader_electrons_with_the_hole": 0.09, "correction_for_the_hole's_images_already_included_eV": 2.29}}, {"line": "C 1s", "atom": "C8", "which_is": "C in C4H10AlO4, bonded to 3 H and C", "atoms_like_it_with_itself": 2, "bond_lengths_ang": {"H": [1.09, 1.09, 1.09], "C": [1.52]}, "height_over_the_clean_face's_outermost_heavy_atom_ang": 3.6, "binding_energy_eV": {"r²SCAN": 290.33, "HSE06": 290.36, "PBEsol": 290.32}, "shifts": [{"from": "free AlMe2(OiPr)'s C bonded to 3 H and C", "eV": {"r²SCAN": 0.04, "HSE06": 0.06, "PBEsol": 0.0}, "initial-state_part_in_r²SCAN_eV": 0.67, "final-state_part_in_r²SCAN_eV": -0.63}], "in_r²SCAN": {"bader_charge_without_and_with_the_hole_e": [0.01, -1.1], "species'_gain_of_bader_electrons_with_the_hole": 0.07, "correction_for_the_hole's_images_already_included_eV": 2.39}}, {"line": "O 1s", "atom": "O9", "which_is": "surface O bonded to H and Si, and to Al of the species", "atoms_like_it_with_itself": 1, "bond_lengths_ang": {"H": [0.97], "Si": [1.69], "species Al": [1.96]}, "height_over_the_clean_face's_outermost_heavy_atom_ang": -0.1, "binding_energy_eV": {"r²SCAN": 539.91, "HSE06": 539.9, "PBEsol": 539.79}, "shifts": [{"from": "the substrate's own line", "eV": {"r²SCAN": 1.94, "HSE06": 1.95, "PBEsol": 1.85}, "initial-state_part_in_r²SCAN_eV": 1.64, "final-state_part_in_r²SCAN_eV": 0.3}], "in_r²SCAN": {"bader_charge_without_and_with_the_hole_e": [-1.54, -0.96], "correction_for_the_hole's_images_already_included_eV": 2.08}}, {"line": "O 1s", "atom": "O10", "which_is": "surface O bonded to Si, and to Al of the species", "atoms_like_it_with_itself": 1, "bond_lengths_ang": {"Si": [1.59], "species Al": [1.73]}, "height_over_the_clean_face's_outermost_heavy_atom_ang": -0.3, "binding_energy_eV": {"r²SCAN": 536.73, "HSE06": 536.68, "PBEsol": 536.74}, "shifts": [{"from": "the substrate's own line", "eV": {"r²SCAN": -1.24, "HSE06": -1.27, "PBEsol": -1.2}, "initial-state_part_in_r²SCAN_eV": -1.13, "final-state_part_in_r²SCAN_eV": -0.11}], "in_r²SCAN": {"bader_charge_without_and_with_the_hole_e": [-1.62, -0.89], "correction_for_the_hole's_images_already_included_eV": 2.06}}], "agreement_of_the_functionals": {"shifts_whose_sign_they_agree_on": 12, "shifts_whose_sign_they_disagree_on": 0, "other_shifts_within_0.1_eV_of_zero_in_one_or_more": 2, "their_mean_span": "0.13 eV, or 8% of the shifts' mean size"}, "clean_face's_top_atoms'_binding_energies_in_r²SCAN_eV": ["O bonded to H and Si, 0.3 Å deep: 538.52", "O bonded to 2 Si, 1.3 Å deep: 538.13", "O bonded to 2 Si, 1.9 Å deep: 538.04", "O bonded to 2 Si, 2.9 Å deep: 537.98"], "structure": {"about": "In Å, with z along the outward normal. The atoms with lines are numbered, and the rest of the species and the slab's nearest atoms follow.", "cell_ang": [[12.857, 0.0, 0.0], [-2.052, 12.692, 0.0], [0.0, 0.0, 23.0]], "atoms": ["Al1 0.00 0.00 0.00", "O2 -0.12 1.72 0.35", "C3 0.55 2.44 1.35", "O4 2.68 2.15 0.36", "O5 3.55 3.24 0.61", "O6 1.88 1.91 1.54", "C7 0.26 -1.32 1.39", "C8 -0.09 2.20 2.71", "O9 1.70 -0.14 -0.96", "O10 -1.22 -0.32 -1.19", "H 0.44 -2.32 0.97", "H -0.63 -1.42 2.03", "H 1.10 -1.08 2.05", "C 0.58 3.91 0.98", "H 0.41 2.79 3.48", "H -0.02 1.14 2.97", "H -1.14 2.49 2.66", "H 3.06 4.00 0.25", "H 0.98 4.03 -0.03", "H -0.43 4.32 0.98", "H 1.19 4.47 1.69", "H 2.12 -1.00 -0.80", "Si -1.59 -0.95 -2.60", "H -1.29 2.58 -0.40", "Si 2.14 0.66 -2.38", "O 3.97 5.87 -1.09", "O 0.84 1.54 -2.68", "O -1.14 0.10 -3.77", "O 2.36 -0.51 -3.46", "O -1.97 3.15 -0.86", "O -0.79 -2.35 -2.82", "O -0.33 4.85 -2.19", "O -3.15 -1.35 -2.82", "O 3.45 1.57 -2.23", "H 4.89 5.89 -0.79", "O 2.33 -3.42 -1.22", "O 2.20 4.97 -2.83", "Si 3.75 5.33 -2.61", "Si -0.37 1.51 -3.78", "Si -1.61 3.84 -2.26", "O 4.58 3.96 -2.82", "Si 0.74 5.60 -3.13", "H 3.22 -3.50 -0.85"]}, "run_times": ["the ground state of a slab in VASP, in PBEsol and then r²SCAN and then HSE06, with its answer to a field (130 atoms): 1,802 s on 16 vCPUs (AMD EPYC).", "a core hole of a slab in VASP, in PBEsol and then r²SCAN and then HSE06, 10 runs (130 atoms): 647 to 1,118 s each on 16 vCPUs (AMD EPYC, Intel Xeon)."]}